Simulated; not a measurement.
{"formula": "Zr2Ni2GaBi", "space_group": "I-42d", "property": "band gap", "method": {"name": "HSE06, without phonons or spin–orbit coupling, but for the values that name the coupling", "program": "dft", "known_error": "In our tests on eight compounds of Cr, Fe, Co or Ni without moments, HSE06's gap was always wider than the measured one, by 0.5 to 2.3 eV, about as much as it lay above plain r²SCAN's."}, "notes": ["The change that spin–orbit coupling makes to the gap is from HSE06 made self-consistent with it."], "structure": {"cell": {"a": 6.074, "c": 12.105}, "sites": [["Zr", "8c", 0, 0, 0.2413], ["Ni", "8d", 0.2399, 0.25, 0.125], ["Ga", "4a", 0, 0, 0], ["Bi", "4b", 0, 0, 0.5]], "relaxed_in": "r²SCAN", "starting_structure": "a calculated one from the Open Quantum Materials Database"}, "values": {"band_gap_eV": 0.59, "gap_type": "direct", "valence_top_at": "Γ", "conduction_bottom_at": "Γ", "least_direct_gap_eV": 0.59, "band_gap_with_spin_orbit_eV": 0.58, "least_direct_gap_with_spin_orbit_eV": 0.58}, "ground_state": {"method": "r²SCAN", "program": "dft", "energy_above_hull_meV_per_atom": 0, "band_gap_eV": 0.63, "band_gap_with_spin_orbit_eV": 0.62, "magnetic_order": "none"}, "notes_on_the_results": {"notes": ["The coupling changes the ground state's gap, and its direct gaps on average, by so little that the bands are taken not to be inverted by it."]}, "run_times": {"this_property": ["HSE06 single point with band energies (12 atoms, 75 k-points, bands at 6 k-points): 62 s on 16 vCPUs (AMD EPYC).", "HSE06+SOC single point with band energies, 2 runs (12 atoms, 75 k-points, bands at 1 k-point): 4.6 to 5.9 min each on 32 vCPUs (AMD EPYC).", "Together these used 5.9 vCPU-hours."]}}